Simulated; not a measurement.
{"formula": "Zr2TiTe6", "space_group": "C2/m", "property": "one free layer's structure and bands, and the energy to peel it off the crystal", "method": {"name": "r²SCAN+rVV10", "program": "dft", "known_error": "In our tests its exfoliation energies lay within the wide scatter of measurements for three crystals and 35% under the one measurement for a fourth, and of gapless layers only graphene has been compared, whose work function it put 0.3 eV too low."}, "notes": ["The layer's values leave out spin–orbit coupling.", "The shortest contact between the crystal's layers is Te–Te.", "The layer was relaxed with about 14 Å of vacuum between its images, keeping its symmetry, and wasn't tested for distortions or unstable vibrations. Its cell is converged to about 0.3% by its stress, with any steps made between relaxations in fixed cells.", "The space group and the ground state are the bulk crystal's, as are the sizes of the errors in the later notes, though their warnings about the method hold for the layer too."], "caution": "Some of these results are doubtful; see the notes after them.", "structure": {"free_layer": {"layer_group_in_its_standard_setting": "c2/m11", "cell": {"a": 3.92, "b": 10.385, "gamma": 100.88}, "columns": ["element", "x", "y", "height_Å"], "atoms": [["Zr", 0.6655, 0.331, -0.01], ["Zr", 0.3345, 0.6691, 0.01], ["Ti", 0.0, 0.0, 0.0], ["Te", 0.2227, 0.4453, -1.801], ["Te", 0.893, 0.786, -1.744], ["Te", 0.5513, 0.1026, -1.7], ["Te", 0.4487, 0.8974, 1.7], ["Te", 0.107, 0.214, 1.744], ["Te", 0.7773, 0.5547, 1.801]], "relaxed_in": "r²SCAN+rVV10"}, "bulk_crystal": {"cell": {"a": 15.026, "b": 3.92, "c": 9.538, "beta": 107.63}, "sites": [["Zr", "4i", 0.3342, 0, 0.6692], ["Ti", "2a", 0, 0, 0], ["Te", "4i", 0.0203, 0, 0.3015], ["Te", "4i", 0.3116, 0, 0.3554], ["Te", "4i", 0.3638, 0, 0.9816]], "relaxed_in": "r²SCAN+rVV10", "starting_structure": "a calculated one from the Alexandria database"}}, "values": {"exfoliation_energy_meV_per_Å2": 21.5, "exfoliation_energy_meV_per_atom": 96, "exfoliation_energy_from_a_better_stacking_meV_per_Å2": 21.8, "layer_band_gap_eV": 0.0, "layer_states_at_fermi_level_per_eV_per_atom": 0.32, "layer_work_function_eV": 4.98, "layer_magnetic_order": "none", "layer_thickness_between_outermost_nuclei_Å": 3.6, "layer_strain_when_freed_percent": 0.0, "layer_spacing_in_the_crystal_Å": 6.7, "shortest_contact_between_layers_Å": 3.86}, "ground_state": {"method": "r²SCAN+rVV10", "program": "dft", "energy_above_hull_meV_per_atom": 12, "magnetic_order": "none"}, "notes_on_the_results": {"notes": ["By an estimate from runs of rigid layers, the crystal would gain 0.3 meV/Å² by sliding its layers to another stacking."]}, "run_times": {"this_property": ["r²SCAN+rVV10 single point, 12 runs (9 atoms): from 15 s (84 k-points, cell with vacuum) to 45 s (840 k-points) on 16 vCPUs (AMD EPYC), summing to 6.5 min.", "r²SCAN+rVV10 relaxation in a fixed cell, 3 runs (9 atoms, 84 k-points, cell with vacuum): from 20 s (4 steps) to 23 s (5 steps) on 16 vCPUs (AMD EPYC), summing to 65 s.", "r²SCAN+rVV10 single point with band energies (9 atoms, 84 k-points, bands at 96 k-points, cell with vacuum): 33 s on 16 vCPUs (AMD EPYC).", "Together these used 2.2 vCPU-hours."]}}